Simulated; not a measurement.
{"formula": "IrCuAl2", "space_group": "Cmme", "property": "orbital make-up of the electronic states", "method": {"name": "r²SCAN, with Löwdin's projections of the states", "program": "our DFT code", "known_error": "In our tests on 61 crystals, our DFT code and VASP agreed within 0.05 eV on a centre and 1 point on a share nine times in ten, but another choice of orbitals often changes a share by 10 to 60% of itself, and typically moves a centre by 0.1 eV, or by 0.3 for an early metal's d and 0.7 for a metal's p."}, "notes": ["Our DFT code projects the states on free atoms' orbitals, made orthogonal by Löwdin's method, and our own script averages over energy, so counts and shares are approximate.", "A shell's centre is the mean energy of the middle 80% of its filled states, over all its element's atoms, and its marks are the means around their 10% and 90% points. Its count includes its share of the bonds, so a formally empty shell has one too.", "Energies are from the Fermi level, and states are counted down to −12 eV, or −17 for Al 3p. A shell may have gaps between its marks, so its centre is a mean and needn't be a level. Weight in a distant band can pull a mark far out, and the centre too.", "Densities of states are of both spins, and are converged to about 5%, except beside narrow peaks and in dips. Those at the Fermi level are averaged over about 0.1 eV, so beside a steep edge they take in its tail.", "The rest of the states lies in shells that aren't named, such as most elements' outer s, or in no orbital, as between the atoms. Most metals' empty p shells aren't projected on, so their neighbours' counts and shares take in part of that weight.", "These states are calculated without spin–orbit coupling, which would split Ir 5d."], "values": {"filled_shells": {"Ir 5d": {"electrons_per_atom": 8.2, "centre_eV": -4.02, "lower_mark_eV": -6.5, "upper_mark_eV": -2.1}, "Cu 3d": {"electrons_per_atom": 9.7, "centre_eV": -4.17, "lower_mark_eV": -5.5, "upper_mark_eV": -3.0}, "Al 3p": {"electrons_per_atom": 2.3, "centre_eV": -5.23, "lower_mark_eV": -9.2, "upper_mark_eV": -1.8}}, "states_at_the_fermi_level_per_eV_per_atom": 0.082, "mean_states_per_eV_per_atom_in_ranges_from_the_fermi_level": {"−1.5 to 0 eV": 0.13, "−0.3 to 0 eV": 0.045, "0 to 0.3 eV": 0.096, "0 to 1.5 eV": 0.31}, "shares_at_the_fermi_level_percent": {"Ir 5d": 42, "Al 3p": 31, "Cu 3d": 3, "the rest": 25}, "states_at_the_fermi_level_per_eV_per_atom_of_its_element": {"Ir 5d": 0.14, "Cu 3d": 0.008, "Al 3p": 0.05}}, "structure": {"cell": {"a": 5.071, "b": 8.055, "c": 5.204}, "sites": [["Ir", "4g", 0, 0.25, 0.3195], ["Cu", "4a", 0.25, 0, 0], ["Al", "4b", 0.25, 0, 0.5], ["Al", "4g", 0, 0.25, 0.8279]], "relaxed_in": "r²SCAN", "starting_structure": "a calculated one from the Materials Project"}, "ground_state": {"method": "r²SCAN", "program": "our DFT code", "energy_above_hull_meV_per_atom": 0, "magnetic_order": "none"}, "notes_on_the_results": {"notes": ["Within 1.5 eV of the Fermi level the density of states, per eV and atom and averaged over about 0.1 eV, is highest (0.52) at +0.85 eV. Within 1.5 eV of the Fermi level it is lowest (0.029) at −0.30 eV."]}, "run_times": {"this_property": ["Our DFT code, r²SCAN single point with density of states (8 atoms, 448 k-points, 2,925-point k-mesh for the density of states): 12 s on 16 vCPUs (AMD EPYC)."]}}